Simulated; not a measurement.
{"formula": "TiTaNb2", "space_group": "P4/mmm", "property": "Bader charges", "method": {"name": "r²SCAN, with Bader's analysis of the density", "program": "our DFT code", "known_error": "In our tests on over 100 crystals, our DFT code's and VASP's mean charges of an element differed by 0.01 e in the median, and by about 0.3 e at most, in perchlorates, where our DFT code's match a calculation with all the electrons."}, "notes": ["A Bader charge is not an oxidation state: in a salt it's usually smaller, and in an alloy it also counts how the atoms share the space.", "Our own script averages the atoms' charges, and gives any maximum of the density on a bond between two like atoms of a non-metal or metalloid to those atoms.", "Electrons between the atoms, as in an electride, count as an atom's unless the density has a maximum there.", "The values leave out spin–orbit coupling."], "caution": "The crystal's structure or ground state is in some doubt; see the notes after the results.", "structure": {"cell": {"a": 4.658, "c": 3.28}, "sites": [["Ti", "1a", 0, 0, 0], ["Ta", "1c", 0.5, 0.5, 0], ["Nb", "2e", 0, 0.5, 0.5]], "relaxed_in": "r²SCAN", "starting_structure": "a calculated one from the Alexandria database"}, "values": {"mean_charges_e": {"Ti": 0.89, "Ta": -0.38, "Nb": -0.25}, "mean_basin_volumes_Å3": {"Ti": 12.1, "Ta": 20.1, "Nb": 19.5}}, "ground_state": {"method": "r²SCAN", "program": "our DFT code", "energy_above_hull_meV_per_atom": 53, "magnetic_order": "antiferromagnetic", "kind_of_order_is_decided_in_this_method": false}, "notes_on_the_results": {"notes": ["The remaining notes are on the crystal's structure and ground state.", "The magnetic order is undecided, since the runs disagree on how the lowest states rank. DFT often gives a metal weak moments that the real one lacks, so this one's may not be real."]}, "run_times": {"this_property": ["Our DFT code, r²SCAN single point with Bader charges (8 atoms, 1,372 k-points, spin-polarised): 44 s on 16 vCPUs (Intel Xeon)."]}}